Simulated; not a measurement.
{"formula": "ZrTaSe4", "space_group": "C2/m", "property": "Bader charges", "method": {"name": "r²SCAN+rVV10, with Bader's analysis of the density", "program": "our DFT code", "known_error": "In our tests on over 100 crystals, our DFT code's and VASP's mean charges of an element differed by 0.01 e in the median, and by about 0.3 e at most, in perchlorates, where our DFT code's match a calculation with all the electrons."}, "notes": ["A Bader charge is not an oxidation state: in a salt it's usually smaller, and in an alloy it also counts how the atoms share the space.", "Our own script averages the atoms' charges, and gives any maximum of the density on a bond between two like atoms of a non-metal or metalloid to those atoms.", "Electrons between the atoms, as in an electride, count as an atom's unless the density has a maximum there.", "The values leave out spin–orbit coupling."], "structure": {"cell": {"a": 14.01, "b": 3.617, "c": 6.3, "beta": 117.11}, "sites": [["Zr", "2a", 0, 0, 0], ["Ta", "2d", 0, 0.5, 0.5], ["Se", "4i", 0.1282, 0, 0.4715], ["Se", "4i", 0.3702, 0, 0.046]], "relaxed_in": "r²SCAN+rVV10", "starting_structure": "a calculated one from the Alexandria database"}, "values": {"mean_charges_e": {"Zr": 1.93, "Ta": 1.8, "Se": -0.93}, "mean_basin_volumes_Å3": {"Zr": 13.2, "Ta": 13.7, "Se": 28.8}}, "ground_state": {"method": "r²SCAN+rVV10", "program": "our DFT code", "energy_above_hull_meV_per_atom": 39, "magnetic_order": "none"}, "run_times": {"this_property": ["Our DFT code, r²SCAN+rVV10 single point with Bader charges (6 atoms, 648 k-points): 11 s on 16 vCPUs (AMD EPYC)."]}}